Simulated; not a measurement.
{"formula": "KAgPb2", "space_group": "Cmcm", "property": "orbital make-up of the electronic states", "method": {"name": "r²SCAN, with Löwdin's projections of the states", "program": "our DFT code", "known_error": "In our tests on 61 crystals, our DFT code and VASP agreed within 0.05 eV on a centre and 1 point on a share nine times in ten, but another choice of orbitals often changes a share by 10 to 60% of itself, and typically moves a centre by 0.1 eV, or by 0.3 for an early metal's d and 0.7 for a metal's p."}, "notes": ["Our DFT code projects the states on free atoms' orbitals, made orthogonal by Löwdin's method, and our own script averages over energy, so counts and shares are approximate.", "A shell's centre is the mean energy of the middle 80% of its filled states, over all its element's atoms, and its marks are the means around their 10% and 90% points. Its count includes its share of the bonds, so a formally empty shell has one too.", "Energies are from the Fermi level, and states are counted down to −12 eV, or −17 for K 3p, Pb 6s and Pb 6p. A shell may have gaps between its marks, so its centre is a mean and needn't be a level. Weight in a distant band can pull a mark far out, and the centre too.", "Densities of states are of both spins, and are converged to about 5%, except beside narrow peaks and in dips. Those at the Fermi level are averaged over about 0.1 eV, so beside a steep edge they take in its tail.", "The empty d shell of K isn't projected on, though those of Ca, Sr and Ba are. So the other atoms' figures take in part of that weight, and can read up to about a fifth higher than they would beside one of those three.", "The rest of the states lies in shells that aren't named, such as most elements' outer s, or in no orbital, as between the atoms. Most metals' empty p shells aren't projected on, so their neighbours' counts and shares take in part of that weight.", "These states are calculated without spin–orbit coupling, which would split Pb 6p."], "values": {"filled_shells": {"K 3p": {"electrons_per_atom": 6.0, "centre_eV": -15.27, "lower_mark_eV": -15.3, "upper_mark_eV": -15.2}, "Ag 4d": {"electrons_per_atom": 9.8, "centre_eV": -5.03, "lower_mark_eV": -5.3, "upper_mark_eV": -4.6}, "Pb 6s": {"electrons_per_atom": 1.8, "centre_eV": -8.52, "lower_mark_eV": -10.1, "upper_mark_eV": -3.9}, "Pb 6p": {"electrons_per_atom": 2.7, "centre_eV": -2.17, "lower_mark_eV": -6.2, "upper_mark_eV": -0.6}}, "states_at_the_fermi_level_per_eV_per_atom": 0.24, "mean_states_per_eV_per_atom_in_ranges_from_the_fermi_level": {"−1.5 to 0 eV": 0.43, "−0.3 to 0 eV": 0.23, "0 to 0.3 eV": 0.23, "0 to 1.5 eV": 0.42}, "shares_at_the_fermi_level_percent": {"Pb 6p": 78, "Pb 6s": 7, "Ag 4d": 3, "the rest": 12}, "states_at_the_fermi_level_per_eV_per_atom_of_its_element": {"Ag 4d": 0.027, "Pb 6s": 0.031, "Pb 6p": 0.37}}, "structure": {"cell": {"a": 4.815, "b": 12.443, "c": 8.11}, "sites": [["K", "4c", 0, 0.0615, 0.25], ["Ag", "4c", 0, 0.7888, 0.25], ["Pb", "8f", 0, 0.3497, 0.0535]], "relaxed_in": "r²SCAN", "starting_structure": "a calculated one from the Alexandria database"}, "ground_state": {"method": "r²SCAN", "program": "our DFT code", "energy_above_hull_meV_per_atom": 32, "magnetic_order": "none"}, "notes_on_the_results": {"notes": ["Within 1.5 eV of the Fermi level the density of states, per eV and atom and averaged over about 0.1 eV, is highest (0.70) at −1.25 eV. It stays above half of that from −2.18 to −0.73 eV, which reaches beyond those 1.5 eV. Within 1.5 eV of the Fermi level it is lowest (0.23) at +0.15 eV."]}, "run_times": {"this_property": ["Our DFT code, r²SCAN single point with density of states (8 atoms, 320 k-points, 1,800-point k-mesh for the density of states): 59 s on 16 vCPUs (Intel Xeon)."]}}